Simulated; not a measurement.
{"formula": "CaLa2Al9", "space_group": "R-3m", "property": "orbital make-up of the electronic states", "method": {"name": "r²SCAN, with Löwdin's projections of the states", "program": "our DFT code", "known_error": "In our tests on 61 crystals, our DFT code and VASP agreed within 0.05 eV on a centre and 1 point on a share nine times in ten, but another choice of orbitals often changes a share by 10 to 60% of itself, and typically moves a centre by 0.1 eV, or by 0.3 for an early metal's d and 0.7 for a metal's p."}, "notes": ["Our DFT code projects the states on free atoms' orbitals, made orthogonal by Löwdin's method, and our own script averages over energy, so counts and shares are approximate.", "A shell's centre is the mean energy of the middle 80% of its filled states, over all its element's atoms, and its marks are the means around their 10% and 90% points. Its count includes its share of the bonds, so a formally empty shell has one too.", "Energies are from the Fermi level, and states are counted down to −12 eV, or −17 for La 5d and Al 3p. A shell may have gaps between its marks, so its centre is a mean and needn't be a level. Weight in a distant band can pull a mark far out, and the centre too.", "Densities of states are of both spins, and are converged to about 5%, except beside narrow peaks and in dips. Those at the Fermi level are averaged over about 0.1 eV, so beside a steep edge they take in its tail.", "The rest of the states lies in shells that aren't named, such as most elements' outer s, or in no orbital, as between the atoms. Most metals' empty p shells aren't projected on, so their neighbours' counts and shares take in part of that weight.", "The empty d shell of Ca is projected on for the shares, and not for the counts.", "The d shells of Ca and La are wide enough to take in part of the neighbours' states, so their weight in the filled states and at the Fermi level can be too high.", "The f shell of La is empty in the free atom, so its count is mixed in from other states, and its weight in the filled states and at the Fermi level depends much on the projection."], "structure": {"cell": {"a": 5.736, "c": 26.558}, "sites": [["Ca", "3a", 0, 0, 0], ["La", "6c", 0, 0, 0.1424], ["Al", "3b", 0, 0, 0.5], ["Al", "6c", 0, 0, 0.3356], ["Al", "18h", 0.163, 0.837, 0.2518]], "relaxed_in": "r²SCAN", "starting_structure": "a calculated one from the Alexandria database"}, "values": {"filled_shells": {"La 5d": {"electrons_per_atom": 2.5, "centre_eV": -2.22, "lower_mark_eV": -5.7, "upper_mark_eV": -0.4}, "La 4f": {"electrons_per_atom": 0.2, "centre_eV": -1.4, "lower_mark_eV": -4.0, "upper_mark_eV": -0.1}, "Al 3p": {"electrons_per_atom": 2.2, "centre_eV": -3.46, "lower_mark_eV": -7.6, "upper_mark_eV": -0.9}}, "states_at_the_fermi_level_per_eV_per_atom": 0.51, "mean_states_per_eV_per_atom_in_ranges_from_the_fermi_level": {"−1.5 to 0 eV": 0.39, "−0.3 to 0 eV": 0.46, "0 to 0.3 eV": 0.54, "0 to 1.5 eV": 0.63}, "shares_at_the_fermi_level_percent": {"Al 3p": 42, "La 5d": 26, "La 4f": 4, "Ca 3d": 4, "the rest": 23}, "states_at_the_fermi_level_per_eV_per_atom_of_its_element": {"Ca 3d": 0.24, "La 5d": 0.8, "La 4f": 0.14, "Al 3p": 0.29}}, "ground_state": {"method": "r²SCAN", "program": "our DFT code", "energy_above_hull_meV_per_atom": 66, "magnetic_order": "none"}, "notes_on_the_results": {"notes": ["Within 1.5 eV of the Fermi level the density of states, per eV and atom and averaged over about 0.1 eV, is highest (0.86) at +1.45 eV. Within 1.5 eV of the Fermi level it is lowest (0.28) at −0.55 eV."]}, "run_times": {"this_property": ["Our DFT code, r²SCAN single point with density of states, 2 runs (12 atoms, 7×7×7 k-mesh, 14×14×14 k-mesh for the density of states): 23 to 24 s each on 16 vCPUs (AMD EPYC).", "Of these, the runs added for the analysis of the shells (methods run: r²SCAN) used 6.1 vCPU-minutes.", "Of these, the runs added for the analysis of the Fermi level (methods run: r²SCAN) used 6.4 vCPU-minutes.", "A calculation may also rest on runs that weren't added for it."]}}